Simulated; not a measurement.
{"formula": "C6H7Br2N", "space_group": "P2_1/c", "property": "band gap", "method": {"name": "HSE06, without phonons or spin–orbit coupling, but for the values that name the coupling", "program": "dft", "known_error": ""}, "notes": ["HSE06's band edges were sought on its k-mesh, at points where the ground state's bands lie at or near their edges, and where its own levels pointed to a narrower gap. So a place that symmetry doesn't fix is usually taken from those bands, and is only rough.", "Coordinates of k are in the reciprocal axes of the conventional cell."], "values": {"band_gap_eV": 3.67, "gap_type": "direct", "valence_top_at": "near k = (0.03, 0.02, 0.2)", "conduction_bottom_at": "near k = (0.03, 0.02, 0.2)", "least_direct_gap_eV": 3.67, "band_gap_with_spin_orbit_eV": 3.59}, "structure": {"cell": {"a": 7.825, "b": 13.206, "c": 7.578, "beta": 103.05}, "sites": [["C", "4e", 0.0112, 0.1372, 0.2764], ["C", "4e", 0.1176, 0.6908, 0.8159], ["C", "4e", 0.1306, 0.7035, 0.3249], ["C", "4e", 0.2519, 0.631, 0.9133], ["C", "4e", 0.28, 0.6616, 0.4339], ["C", "4e", 0.3977, 0.6767, 0.0206], ["H", "4e", 0.0006, 0.6561, 0.734], ["H", "4e", 0.0376, 0.5634, 0.1937], ["H", "4e", 0.0896, 0.1723, 0.3977], ["H", "4e", 0.246, 0.5492, 0.909], ["H", "4e", 0.3033, 0.5807, 0.4484], ["H", "4e", 0.5139, 0.6854, 0.6116], ["H", "4e", 0.5067, 0.6354, 0.102], ["N", "4e", 0.4066, 0.722, 0.527], ["Br", "4e", 0.1786, 0.1084, 0.1206], ["Br", "4e", 0.3221, 0.0788, 0.7177]], "relaxed_in": "r²SCAN+rVV10", "starting_structure": "a measured one from the Crystallography Open Database"}, "ground_state": {"method": "r²SCAN+rVV10", "program": "dft", "energy_above_hull_meV_per_atom": 179, "band_gap_eV": 2.85, "magnetic_order": "none"}, "notes_on_the_results": {"notes": ["The valence bands are as high at a point near k = (0.07, 0, 0.33), to within 0.01 eV.", "The conduction bands are as low at the zone-boundary point k = (0, 0.5, 0), to within 0.01 eV.", "The gap with spin–orbit coupling is HSE06's, less the 0.08 eV that the coupling takes from the gap in r²SCAN on this structure."]}, "run_times": {"this_property": ["HSE06 single point with band energies (64 atoms, 12 k-points, bands at 8 k-points): 23 s on 32 vCPUs (AMD EPYC).", "r²SCAN single point, 2 runs (64 atoms): 9 s (12 k-points) and 62 s (63 k-points) on 16 vCPUs (Intel Xeon).", "r²SCAN single point with band energies, 3 runs (64 atoms, 12 k-points): from 13 s (bands at 17 k-points) to 46 s (bands at 70 k-points) on 16 vCPUs (Intel Xeon), summing to 87 s.", "r²SCAN+SOC single point with band energies (64 atoms, 12 k-points, with a search for the band edges over many further k-points): 44 s on 16 vCPUs (Intel Xeon).", "Together these used 66 vCPU-minutes.", "Of these, the runs added for a study of the band edges with spin–orbit coupling (methods run: r²SCAN, r²SCAN+SOC) used 54 vCPU-minutes.", "A calculation may also rest on runs that weren't added for it."]}}